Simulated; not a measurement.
{"formula": "CrP4O12", "space_group": "C2/c", "property": "relaxed structure and formation energy", "method": {"name": "r²SCAN+U (U = 1 eV on Cr)", "program": "dft", "known_error": "On oxides and halides with a U in our tests, it missed measured formation enthalpies by 0.03 eV per atom and volumes by 1% on average. Its competing phases and elements may have used any of our builds. Put on one zero, their energies agreed within 0.13 meV per atom in nine of ten, but about one magnetic run in fifty ended in another state."}, "notes": ["DFT took every step of the relaxation. No distortion of lower symmetry was looked for, except any that an order of spins or orbitals brings, so the crystal may be unstable against one.", "The hull is built from a list of measured and predicted phases of these elements, in the same method. Most of those were relaxed by a learned potential and then loosely by DFT, which in a few left the potential's cell as it was.", "The energies of the metals with a U, and of O₂, F₂ and Cl₂, each have a shift that is fitted to measured formation enthalpies.", "A label such as P1 counts that element's sites, in the structure's order.", "The formation energy is relative to Cr's fitted energy, black P (measured enthalpies usually start from red P or else from white P, which lies higher) and O₂'s fitted energy.", "r²SCAN+U can choose the wrong magnetic order, or give one to a crystal that really has none."], "caution": "Some of these results are doubtful; see the notes after them.", "values": {"formation_energy_eV_per_atom": -2.235, "energy_above_hull_meV_per_atom": 82, "band_gap_eV": 0.0, "states_at_fermi_level_per_eV_per_atom": 0.08, "unenhanced_sommerfeld_coefficient_mJ_per_K2_per_mol_of_atoms": 0.18, "density_g_per_cm3": 2.94, "volume_Å3_per_atom": 12.22, "magnetic_order": "ferromagnetic", "kind_of_order_is_decided_in_this_method": false, "net_moment_μB_per_formula_unit": 2.0, "dimensions_of_bonding": 3, "is_polar": false, "nearest_neighbours_Å": {"P–O": 1.46, "Cr–O": 1.89}, "neighbours": {"Cr": "6 O (2 at 1.89 and 4 at 1.95 Å) [CrO₆ octahedron]", "P1 and P2": "4 O at 1.46 to 1.62 Å", "O1": "1 P at 1.46 Å", "O2 and O4": "2 P at 1.59 to 1.62 Å (129 to 133° apart)", "O3, O5 and O6": "1 P at 1.49 to 1.53 Å and 1 Cr at 1.89 to 1.95 Å (P–O–Cr 130 to 149°)"}, "lowest_mixture_of_other_formulas": [{"formula": "CrP3O9", "space_group": "P2_1/c", "share_of_atoms": 0.765, "formation_energy_eV_per_atom": -2.431, "structure_is_from": "the Materials Project"}, {"formula": "P2O5", "space_group": "Pnma", "share_of_atoms": 0.206, "formation_energy_eV_per_atom": -2.224, "structure_is_from": "the Materials Project"}, {"formula": "O2", "share_of_atoms": 0.029}], "energy_above_that_mixture_meV_per_atom": 82, "lower_form_from_a_second_start": {"space_group": "C2/c", "cell": {"a": 13.552, "b": 7.188, "c": 9.116, "beta": 111.2}, "sites": [["Cr", "4c", 0.25, 0.25, 0], ["P", "8f", -0.0455, 0.2606, 0.4213], ["P", "8f", 0.1567, 0.0942, 0.6269], ["O", "8f", -0.0644, 0.4034, 0.2945], ["O", "8f", 0.0784, 0.0568, 0.1554], ["O", "8f", 0.1012, 0.2977, 0.9663], ["O", "8f", 0.0773, 0.2407, 0.5127], ["O", "8f", 0.2796, 0.5108, 0.9599], ["O", "8f", 0.2148, 0.1925, 0.7763]]}}, "structure": {"cell": {"a": 11.82, "b": 8.126, "c": 9.694, "beta": 116.82}, "sites": [["Cr", "4c", 0.25, 0.25, 0], ["P", "8f", 0.0011, 0.2394, 0.4702], ["P", "8f", 0.1848, 0.0129, 0.6943], ["O", "8f", 0.0118, 0.3898, 0.3947], ["O", "8f", 0.0591, 0.0902, 0.1524], ["O", "8f", 0.0732, 0.2419, 0.9353], ["O", "8f", 0.1381, 0.1651, 0.5787], ["O", "8f", 0.225, 0.4117, 0.8395], ["O", "8f", 0.233, 0.0725, 0.8563]], "relaxed_in": "r²SCAN+U (U = 1 eV on Cr)", "before_relaxation": {"source": "a calculated one from the Materials Project", "space_group": "C2/c", "cell": {"a": 12.027, "b": 8.387, "c": 9.778, "beta": 116.97}, "sites": [["Cr", "4c", 0.25, 0.25, 0], ["P", "8f", 0.0026, 0.2308, 0.4698], ["P", "8f", 0.1881, 0.0062, 0.6966], ["O", "8f", 0.0235, 0.3822, 0.4044], ["O", "8f", 0.0671, 0.1004, 0.1654], ["O", "8f", 0.0686, 0.237, 0.9346], ["O", "8f", 0.135, 0.1464, 0.5703], ["O", "8f", 0.2206, 0.4099, 0.8351], ["O", "8f", 0.236, 0.0745, 0.8545]]}}, "notes_on_the_results": {"notes": ["The states at the Fermi level are averaged over about 0.1 eV. Its bands overlap so little that this average may be what gives it most of them, so they and the Sommerfeld coefficient are only rough.", "A second start reached a lower form with another magnetic state, so the kind of order isn't decided.", "Through its 6 O, Cr shares corners with 6 P. Through its 4 O, P1 shares corners with 1 Cr and 2 P (P–O–P 129 to 133°). Through its 4 O, P2 shares corners with 2 Cr and 2 P (P–O–P 129 to 133°).", "Started from a learned potential's guess instead, DFT relaxes the crystal into another form, with space group C2/c and 12.17 Å³ per atom, which is 7 meV per atom lower, and which the energy above the hull doesn't count. That form is antiferromagnetic, with moments of up to 2.39 μB within atomic spheres.", "Neighbours in that form: Cr has 6 O (4 at 1.96 and 2 at 1.98 Å) [CrO₆ octahedron, angles 86 to 94°]. P1 and P2 have 4 O at 1.48 to 1.61 Å. O1 has 1 P at 1.50 Å. O2 and O4 have 2 P at 1.58 to 1.61 Å (130 to 138° apart). O3, O5 and O6 have 1 P at 1.48 to 1.50 Å and 1 Cr at 1.96 to 1.98 Å (P–O–Cr 127 to 155°).", "The other values and the later notes are of the crystal, and not of that form.", "No other structure of this formula was found to lie lower.", "Occupations of the d shells' natural orbitals, out of 1 for each spin, with U = 1 eV on Cr: Cr, majority 0.97 × 2, 0.65, 0.34, 0.30 and minority 0.27, 0.25, 0.13, 0.11, 0.10.", "The electrons with a U may settle in several states, and this is the lowest that a search found in this cell.", "Any gap is under 0.05 eV, as the valence and conduction bands touch or nearly do.", "The crystal comes out as a metal with its U, which suits insulators: a U favours moments, and an order of charges or orbitals that would open a gap can be missed."]}, "run_times": {"relaxation_and_ground_state": ["The learned potential PET-OMat, first guess at the structure, which DFT may not use (34 atoms): 21 s on 4 vCPUs (AMD EPYC).", "r²SCAN+U single point, 38 runs: from 5 s (34 atoms, 36 k-points, spin-polarised, light settings) to 3.4 min (34 atoms, 240 k-points, spin-polarised) on 16 vCPUs, summing to 15 min.", "r²SCAN+U single point, 3 runs (34 atoms, light settings): from 8 s (30 k-points) to 11 s (16 k-points, spin-polarised) on 4 vCPUs (AMD EPYC), summing to 28 s.", "r²SCAN+U relaxation, 11 runs: from 7 s (34 atoms, 48 k-points, 2 steps) to 58 s (68 atoms, 24 k-points, spin-polarised, 2 steps) on 16 vCPUs, summing to 5.1 min.", "r²SCAN+U search for the lowest filling of the orbitals, 2 runs (34 atoms, 9 k-points, spin-polarised, light settings): 11 to 58 s each on 4 vCPUs (AMD EPYC).", "r²SCAN+U single point with band energies, 4 runs (34 atoms, 240 k-points, spin-polarised): from 32 s (bands at 15 k-points) to 68 s (bands at 30 k-points) on 16 vCPUs, summing to 3.1 min.", "Together these used 6.4 vCPU-hours."]}}